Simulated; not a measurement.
{"series": "Fluorite oxides with 4 Gd on cation sites and 4 Nb on cation sites, in a cell of 32 formula units, stress-free", "what_changes": "the host", "about": "These values are gathered from the members' own records, and the series may have further members that aren't given here. A pair of members is compared in the methods that have both. The methods disagree on it if two put it in opposite orders, each by more than any stated margin, and it's otherwise too close to tell if one is within that margin. Signs are counted likewise. A percentage is null where the mean size is within the margin. Agreement between methods doesn't show that they're right.", "quantities": [{"quantity": "the monoclinic (P2₁/c) phase's energy over the polar phase's, in meV per formula unit"}, {"quantity": "the tetragonal (P4₂/nmc) phase's energy over the polar phase's, in meV per formula unit"}, {"quantity": "the polar phase's gap, in eV", "methods_and_checks": ["DFT, from structures that the learned potential PET-MAD proposed. Each semilocal functional has its own relaxations, and any other method is a single point on those of r²SCAN+rVV10. The gap counts a defect's level. The nearest checks against measurements follow. The HSE06 gap, against a film of Hf0.5Zr0.5O2: 6% too high on 1 value (mark 10%). This met our marks."], "members": [{"member": "Hf0.5Zr0.5O2", "r²SCAN+rVV10": 3.47, "r²SCAN": 3.49, "PBEsol": 3.05, "LDA": 3.05, "HSE06": 4.55}, {"member": "HfO2", "r²SCAN+rVV10": 3.45, "r²SCAN": 3.48, "PBEsol": 3.04, "LDA": 3.03, "HSE06": 4.54}, {"member": "ZrO2", "r²SCAN+rVV10": 3.51, "r²SCAN": 3.55, "PBEsol": 3.08, "LDA": 3.08, "HSE06": 4.6}], "agreement": {"margin": 0.03, "all methods": {"on_each_member's_sign": {"agree": 3, "disagree": 0}, "on_each_pair's_order": {"agree": 1, "disagree": 0, "too_close_to_tell": 2}}, "r²SCAN against r²SCAN+rVV10": {"on_each_member's_sign": {"agree": 3, "disagree": 0}, "on_each_pair's_order": {"agree": 2, "disagree": 0, "too_close_to_tell": 1}, "mean_difference": 0.03, "mean_absolute_difference_as_percent_of_the_mean_size": 0.9, "mean_absolute_difference_in_changes_between_members_as_percent_of_their_mean_size": 33.3}, "PBEsol against r²SCAN+rVV10": {"on_each_member's_sign": {"agree": 3, "disagree": 0}, "on_each_pair's_order": {"agree": 1, "disagree": 0, "too_close_to_tell": 2}, "mean_difference": -0.42, "mean_absolute_difference_as_percent_of_the_mean_size": 12.1, "mean_absolute_difference_in_changes_between_members_as_percent_of_their_mean_size": 33.3}, "LDA against r²SCAN+rVV10": {"on_each_member's_sign": {"agree": 3, "disagree": 0}, "on_each_pair's_order": {"agree": 1, "disagree": 0, "too_close_to_tell": 2}, "mean_difference": -0.423, "mean_absolute_difference_as_percent_of_the_mean_size": 12.2, "mean_absolute_difference_in_changes_between_members_as_percent_of_their_mean_size": 16.7}, "HSE06 against r²SCAN+rVV10": {"on_each_member's_sign": {"agree": 3, "disagree": 0}, "on_each_pair's_order": {"agree": 2, "disagree": 0, "too_close_to_tell": 1}, "mean_difference": 1.09, "mean_absolute_difference_as_percent_of_the_mean_size": 31.3, "mean_absolute_difference_in_changes_between_members_as_percent_of_their_mean_size": 16.7}}}, {"quantity": "the barrier to uniform reversal by the tetragonal structure, in meV per formula unit"}, {"quantity": "the barrier to uniform reversal across the cation planes, in meV per formula unit"}, {"quantity": "the barrier on the lowest free path found, in meV per formula unit"}, {"quantity": "the polarisation that reverses by the tetragonal structure, in μC/cm²", "methods_and_checks": ["DFT, from structures that the learned potential PET-MAD proposed. Each semilocal functional has its own relaxations, and any other method is a single point on those of r²SCAN+rVV10. The nearest checks against measurements follow, for r²SCAN+rVV10. The polarisation by the tetragonal route, against spontaneous ones inferred from Y-doped HfO2 films: 12% off on 3 values (mark 20%). This met our marks. That polarisation, against √3 times the remanent one of (111) HfO2 films with Ce, Y or Zr: 2.1 times as large on 5 values (mark 20%); the changes are 46% off; 2 of 2 go the right way. This missed our marks. A remanent value counts only the part of a film that is polar and switches."], "members": [{"member": "Hf0.5Zr0.5O2", "r²SCAN+rVV10": 52.6, "r²SCAN": 49.4, "PBEsol": 53.1, "LDA": 55.8}, {"member": "HfO2", "r²SCAN+rVV10": 53.4, "r²SCAN": 50.6, "PBEsol": 53.6, "LDA": 56.3}, {"member": "ZrO2", "r²SCAN+rVV10": 51.9, "r²SCAN": 48.2, "PBEsol": 52.6, "LDA": 55.4}], "agreement": {"margin": 0.3, "all methods": {"on_each_member's_sign": {"agree": 3, "disagree": 0}, "on_each_pair's_order": {"agree": 3, "disagree": 0}}, "r²SCAN against r²SCAN+rVV10": {"on_each_member's_sign": {"agree": 3, "disagree": 0}, "on_each_pair's_order": {"agree": 3, "disagree": 0}, "mean_difference": -3.23, "mean_absolute_difference_as_percent_of_the_mean_size": 6.1, "mean_absolute_difference_in_changes_between_members_as_percent_of_their_mean_size": 60.0}, "PBEsol against r²SCAN+rVV10": {"on_each_member's_sign": {"agree": 3, "disagree": 0}, "on_each_pair's_order": {"agree": 3, "disagree": 0}, "mean_difference": 0.467, "mean_absolute_difference_as_percent_of_the_mean_size": 0.9, "mean_absolute_difference_in_changes_between_members_as_percent_of_their_mean_size": 33.3}, "LDA against r²SCAN+rVV10": {"on_each_member's_sign": {"agree": 3, "disagree": 0}, "on_each_pair's_order": {"agree": 3, "disagree": 0}, "mean_difference": 3.2, "mean_absolute_difference_as_percent_of_the_mean_size": 6.1, "mean_absolute_difference_in_changes_between_members_as_percent_of_their_mean_size": 40.0}}}, {"quantity": "the polarisation that reverses across the cation planes, in μC/cm²", "methods_and_checks": ["DFT, from structures that the learned potential PET-MAD proposed. Each semilocal functional has its own relaxations, and any other method is a single point on those of r²SCAN+rVV10. The nearest checks against measurements follow, for r²SCAN+rVV10. The polarisation by the tetragonal route, against spontaneous ones inferred from Y-doped HfO2 films: 12% off on 3 values (mark 20%). This met our marks. That polarisation, against √3 times the remanent one of (111) HfO2 films with Ce, Y or Zr: 2.1 times as large on 5 values (mark 20%); the changes are 46% off; 2 of 2 go the right way. This missed our marks. A remanent value counts only the part of a film that is polar and switches."], "members": [{"member": "Hf0.5Zr0.5O2", "r²SCAN+rVV10": 66.7, "r²SCAN": 69.1, "PBEsol": 66.7, "LDA": 66.0}, {"member": "HfO2", "r²SCAN+rVV10": 67.1, "r²SCAN": 69.2, "PBEsol": 67.1, "LDA": 66.5}, {"member": "ZrO2", "r²SCAN+rVV10": 66.8, "r²SCAN": 69.6, "PBEsol": 66.7, "LDA": 66.0}], "agreement": {"margin": 0.3, "all methods": {"on_each_member's_sign": {"agree": 3, "disagree": 0}, "on_each_pair's_order": {"agree": 0, "disagree": 1, "too_close_to_tell": 2}}, "r²SCAN against r²SCAN+rVV10": {"on_each_member's_sign": {"agree": 3, "disagree": 0}, "on_each_pair's_order": {"agree": 0, "disagree": 0, "too_close_to_tell": 3}, "mean_difference": 2.43, "mean_absolute_difference_as_percent_of_the_mean_size": 3.6, "mean_absolute_difference_in_changes_between_members_as_percent_of_their_mean_size": null}, "PBEsol against r²SCAN+rVV10": {"on_each_member's_sign": {"agree": 3, "disagree": 0}, "on_each_pair's_order": {"agree": 1, "disagree": 0, "too_close_to_tell": 2}, "mean_difference": -0.0333, "mean_absolute_difference_as_percent_of_the_mean_size": 0.0, "mean_absolute_difference_in_changes_between_members_as_percent_of_their_mean_size": null}, "LDA against r²SCAN+rVV10": {"on_each_member's_sign": {"agree": 3, "disagree": 0}, "on_each_pair's_order": {"agree": 1, "disagree": 0, "too_close_to_tell": 2}, "mean_difference": -0.7, "mean_absolute_difference_as_percent_of_the_mean_size": 1.0, "mean_absolute_difference_in_changes_between_members_as_percent_of_their_mean_size": null}}}]}